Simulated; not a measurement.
{"formula": "Li2AgCrF8", "space_group": "Cmmm", "property": "band gap", "method": {"name": "HSE06, without phonons or spin–orbit coupling", "program": "dft", "known_error": "In our tests on 44 magnetic insulators of 3d metals, HSE06 missed the measured gap, mostly an edge of absorption, by 0.7 eV on average, and was usually too wide."}, "notes": ["Whether the gap is direct is judged in the zone of the magnetic cell, which is twice as large as the crystal's primitive cell and folds its bands.", "HSE06 can hold up moments and open a false gap in a compound that is really a metal, as many with one d electron or a mixed valence are.", "The remaining notes are on the crystal's structure and ground state.", "r²SCAN+U can choose the wrong magnetic order, or give one to a crystal that really has none."], "structure": {"cell": {"a": 6.48, "b": 6.424, "c": 6.605}, "sites": [["Li", "4k", 0, 0, 0.2361], ["Ag", "2b", 0.5, 0, 0], ["Cr", "2c", 0.5, 0, 0.5], ["F", "4g", 0.1879, 0, 0], ["F", "4h", 0.2231, 0, 0.5], ["F", "8n", 0, 0.3022, 0.2977]], "relaxed_in": "r²SCAN+U (U = 1 eV on Cr)", "starting_structure": "a calculated one from the Alexandria database"}, "values": {"band_gap_eV": 2.44, "gap_type": "direct", "least_direct_gap_eV": 2.44, "sizes_of_the_largest_moments_within_atomic_spheres_μB": {"Cr": 1.62, "Ag": 0.59, "F": 0.11}}, "ground_state": {"method": "r²SCAN+U", "program": "dft", "energy_above_hull_meV_per_atom": 33, "band_gap_eV": 0.58, "magnetic_order": "antiferromagnetic"}, "run_times": {"this_property": ["HSE06 single point with band energies (24 atoms, 30 k-points, bands at 8 k-points, spin-polarised): 41 s on 16 vCPUs (Intel Xeon)."]}}